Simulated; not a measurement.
{"formula": "Mg3In2F8", "space_group": "C2/m", "property": "phonon spectrum", "method": {"name": "harmonic phonons by finite displacements in r²SCAN+rVV10", "program": "The DFT code for the forces and phonopy 4.13 for the interpolation, with our own scripts for the force constants and sums", "known_error": "In our tests of r²SCAN on insulators without moments, the highest optical frequency at Γ, without any longitudinal shift, was typically 1.3% from the measured one (91 crystals) and the entropy at 298 K 1.2% (62), with nine in ten within about 6 and 4%, but one soft polar mode was 30% too low."}, "notes": ["The force constants are from frozen waves at 6 distinct wavevectors, on a superlattice that is at least 10 Å across.", "The LO–TO splitting is from Born charges and ε∞ found by perturbation theory with r²SCAN.", "The optical frequencies at Γ are without the shift of the longitudinal modes.", "The sums over the modes are given whether or not the crystal survives to each temperature, and leave out anharmonicity and thermal expansion.", "An instability between the calculated wavevectors could be missed, as could a weak one to a uniform strain.", "The Debye temperature is that of a Debye spectrum with the same mean frequency, and can lie far from the usual one, which rests on the sound waves.", "Wavevectors q are in the reciprocal axes of the conventional cell.", "The remaining notes are on the crystal's structure and ground state.", "The gap of a halide in r²SCAN+rVV10 is typically 25 to 35% too narrow, by our tests."], "caution": "Some of these results are doubtful; see the notes after them.", "structure": {"cell": {"a": 14.447, "b": 5.971, "c": 5.167, "beta": 109.3}, "sites": [["Mg", "2a", 0, 0, 0], ["Mg", "4h", 0, 0.2558, 0.5], ["In", "4i", 0.3115, 0, 0.8328], ["F", "4i", 0.071, 0, 0.3971], ["F", "4i", 0.4184, 0, 0.5617], ["F", "8j", 0.076, 0.2389, 0.8963]], "relaxed_in": "r²SCAN+rVV10", "starting_structure": "a calculated one from the Alexandria database"}, "values": {"has_imaginary_modes": null, "highest_frequency_cm-1": 579, "optical_frequencies_at_gamma_cm-1": [60, 66, 85, 95, 103, 110, 124, 157, 166, 192, 193, 202, 236, 238, 242, 258, 278, 289, 290, 295, 313, 329, 367, 371, 392, 406, 411, 418, 422, 433, 434, 437, 449, 456, 505, 512], "highest_longitudinal_frequency_at_gamma_cm-1": 578, "frequencies_at_zone_boundary_cm-1": {"q = (1, 0, 0)": [7, 14, 36, 58, 64, 85, 95, 111, 112, 146, 157, 169, 189, 192, 199, 236, 245, 245, 257, 278, 288, 296, 300, 313, 330, 366, 368, 392, 407, 410, 418, 422, 433, 435, 438, 448, 506, 510, 578], "q = (1/2, 1/2, 0)": [27, 42, 58, 64, 75, 76, 84, 114, 129, 145, 161, 171, 177, 196, 202, 205, 248, 254, 266, 283, 301, 306, 318, 325, 326, 350, 372, 400, 403, 412, 412, 419, 421, 436, 442, 452, 501, 512, 513], "q = (1, 0, 1/2)": [30, 51, 58, 66, 79, 85, 105, 111, 124, 126, 148, 162, 178, 181, 213, 215, 230, 241, 267, 274, 276, 278, 314, 334, 337, 353, 366, 403, 408, 413, 420, 422, 427, 429, 441, 456, 478, 512, 553], "q = (0, 0, 1/2)": [37, 55, 61, 69, 70, 85, 105, 110, 123, 126, 145, 161, 183, 186, 209, 224, 224, 240, 267, 275, 276, 281, 312, 338, 351, 355, 366, 403, 410, 418, 420, 422, 426, 427, 429, 458, 479, 516, 546], "q = (1/2, 1/2, 1/2)": [38, 50, 61, 67, 81, 88, 94, 120, 123, 132, 147, 191, 193, 209, 219, 219, 226, 242, 244, 284, 293, 297, 297, 327, 337, 363, 365, 392, 396, 397, 412, 421, 424, 426, 454, 478, 482, 492, 555]}, "dispersion_cm-1": {"(ζ, 0, 0)": {"ζ = 0": [0, 0, 0, 60, 66, 85, 95, 103, 110, 151, 157, 171, 192, 199, 202, 236, 238, 244, 258, 278, 289, 291, 295, 313, 329, 367, 372, 392, 406, 411, 418, 422, 433, 434, 437, 449, 505, 510, 579], "ζ = 1/2*": [9, 11, 23, 58, 65, 85, 95, 108, 110, 149, 157, 170, 192, 194, 201, 236, 241, 245, 257, 278, 288, 295, 296, 313, 329, 366, 370, 392, 406, 411, 418, 422, 433, 434, 438, 448, 505, 510, 579], "ζ = 1": [7, 14, 36, 58, 64, 85, 95, 111, 112, 146, 157, 169, 189, 192, 199, 236, 245, 245, 257, 278, 288, 296, 300, 313, 330, 366, 368, 392, 407, 410, 418, 422, 433, 435, 438, 448, 506, 510, 578]}, "(0, ζ, 0)": {"ζ = 0": [0, 0, 0, 60, 66, 85, 103, 104, 110, 124, 157, 166, 193, 201, 202, 236, 238, 242, 260, 278, 289, 290, 305, 313, 329, 367, 371, 392, 406, 411, 418, 433, 434, 437, 447, 456, 505, 512, 518], "ζ = 1/2*": [26, 43, 57, 64, 74, 76, 84, 113, 129, 145, 161, 172, 175, 199, 202, 204, 247, 254, 266, 283, 302, 305, 318, 323, 327, 348, 372, 400, 403, 408, 415, 418, 421, 434, 446, 452, 503, 504, 519], "ζ = 1": [7, 14, 36, 58, 64, 85, 95, 111, 112, 146, 157, 169, 189, 192, 199, 236, 245, 245, 257, 278, 288, 296, 300, 313, 330, 366, 368, 392, 407, 410, 418, 422, 433, 435, 438, 448, 506, 510, 578]}, "(0, 0, ζ)": {"ζ = 0": [0, 0, 0, 60, 66, 95, 95, 103, 110, 129, 157, 168, 192, 193, 202, 236, 238, 255, 258, 278, 289, 290, 295, 313, 329, 367, 378, 392, 406, 412, 418, 422, 434, 437, 449, 452, 505, 509, 532], "ζ = 1/4*": [14, 38, 60, 64, 67, 87, 94, 119, 119, 123, 152, 175, 178, 188, 199, 208, 235, 259, 265, 281, 283, 301, 304, 321, 336, 339, 386, 396, 405, 409, 420, 424, 432, 432, 453, 454, 488, 513, 539], "ζ = 1/2": [37, 55, 61, 69, 70, 85, 105, 110, 123, 126, 145, 161, 183, 186, 209, 224, 224, 240, 267, 275, 276, 281, 312, 338, 351, 355, 366, 403, 410, 418, 420, 422, 426, 427, 429, 458, 479, 516, 546]}}, "density_of_states": {"bin_width_cm-1": 40, "percent_of_modes": [3, 9, 9, 7, 8, 8, 7, 9, 7, 6, 15, 5, 5, 2, 0]}, "mean_frequency_cm-1": 272, "mean_frequency_by_element_cm-1": {"Mg": 356, "In": 77, "F": 289}, "debye_temperature_of_the_mean_frequency_K": 521, "widest_gap_cm-1": 0, "zero_point_energy_meV_per_atom": 50.5, "vibrational_free_energy_meV_per_atom": {"50 K": 50, "100 K": 47, "200 K": 33, "298 K": 11, "600 K": -97, "1000 K": -298}, "vibrational_entropy_J_per_K_mol_atoms": {"50 K": 3.3, "100 K": 8.3, "200 K": 18.0, "298 K": 25.8, "600 K": 41.7, "1000 K": 54.1}, "isochoric_heat_capacity_J_per_K_mol_atoms": {"50 K": 4.8, "100 K": 10.2, "200 K": 17.8, "298 K": 21.1, "600 K": 23.9, "1000 K": 24.5}, "isochoric_specific_heat_at_298_K_J_per_g_K": 0.603, "mean_on_site_force_constant_N_per_m": {"Mg": 211, "In": 56, "F": 109}, "rms_displacement_along_one_axis_at_298_K_Å": null, "rms_displacement_along_one_axis_at_0_K_Å": null, "rms_displacement_by_axis_at_298_K_Å": null}, "ground_state": {"method": "r²SCAN+rVV10", "program": "dft", "energy_above_hull_meV_per_atom": 83, "magnetic_order": "none"}, "notes_on_the_results": {"notes": ["No mode is imaginary at the wavevectors that were calculated. Between them the interpolation dips to 7i cm⁻¹ in a few modes, which is probably its own error. Calculated directly at q = (1/3, 0, −1/6), where it gave 6i, the lowest mode is 12 cm⁻¹.", "The mode of 7 cm⁻¹ at the zone-boundary point q = (1, 0, 0) is within the calculation's noise of zero, and so might be imaginary.", "The zone's boundary is listed only where a wave doubles the cell. The softest mode there has 50% of its kinetic energy on In, 34% on F and 16% on Mg, and moves the atoms mostly along b.", "The spectrum has no gap wider than 6 cm⁻¹.", "The displacements are unsettled and may be far off, and the sums at 50 to 200 K are less sure than the rest, since they rest on the longest waves, which the interpolation makes too soft.", "The dispersion's lines are in the reciprocal axes of the conventional cell, and run from Γ up to the wave that doubles the primitive cell. A point with * is interpolated, which is least sure for the lowest branches, and can make a real mode imaginary. At ζ = 0 the longitudinal modes have their shift for that direction. Here the interpolation may well make the lowest modes too soft."]}, "run_times": {"this_property": ["r²SCAN+rVV10 single point, 28 runs (13 atoms): from 11 s (90 k-points) to 20 s (72 k-points) on 4 vCPUs (AMD EPYC), summing to 8.0 min.", "r²SCAN+rVV10 single point, 91 runs: from 6 s (26 atoms, 36 k-points) to 90 s (78 atoms, 15 k-points) on 16 vCPUs (AMD EPYC), summing to 28 min.", "r²SCAN DFPT permittivity and Born charges with their ground state (13 atoms, 48 k-points, further k-points of its own for the field's response): 18 s on 16 vCPUs (AMD EPYC).", "phonopy, phonon spectrum and thermal properties from given force constants (13 atoms): 6 s on 4 vCPUs (AMD EPYC).", "phonopy, phonon density of states from given force constants (13 atoms): 4 s on 4 vCPUs (AMD EPYC).", "phonopy, phonon dispersion from given force constants (13 atoms): 2 s on 4 vCPUs (AMD EPYC).", "Together these used 8.1 vCPU-hours."]}}